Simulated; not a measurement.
{"material": "amorphous SiO₂/largely crystalline HfO₂ with an oxide layer of 50% W and 50% Yb, at 10.9×10¹⁴ cations/cm²", "family": "thinner and thicker dipole layers between amorphous silica and largely crystalline hafnia", "design": {"dopant": "Yb", "codopant": "W", "share": 50, "cations": 12}, "added_cations_1e14_per_cm2": {"W": 5.44, "Yb": 5.44}, "method": "Learned potentials made this structure. NEP89 quenched the two films, and PET-MAD relaxed them, and then, with every mass set to 25 u, melted the middle of the stack at 5000 K, held it at 3200 K for 4.5 ps, cooled it to 1400 K in 9 ps and then to 100 K, and relaxed it. r²SCAN in VASP at 420 eV (PAW, Γ point, dipole correction) then relaxed it for up to 12 steps, towards 0.12 eV/Å. Atoms tagged 0 stayed where the potentials put them, and those tagged 2 moved as one body. A threshold shift is the vacuum step of a blank, which is the same stack with a layer of HfO₂, less this stack's. The learned potential is poor for open 4f shells, so it melted Lu in place of Yb, and only the DFT relaxation tells the two apart. There Yb is trivalent, with its 4f electrons held in the core, so their levels are left out of the gap. Our DFT code has no PAW file of Eu, Gd or Yb with 4f in the core, so VASP calculated these cells. The undoped ones are our DFT code's. The blank's layer has as many cations as this one. What HSE06 adds to the blank is taken from a blank with eight. No cell was tested for whether bonds still join the silica to the hafnia.", "check_against_measurements": "At this dose the method failed its check. With La, Al and Y, mean shifts from the blank were 0.37 V off, where predicting no shift gives 0.29, though the three came out in the measured order. From the stack with no layer, which wasn't the check's zero, they were 0.20 V off. The measured values were interpolated or scaled from other doses, and the other elements and quantities are unchecked at this one. No measured shift was compared for W. No measured shift was compared for Yb.", "limits": "There is no silicon channel, gate metal or fixed charge, and the layer was put at the interface by hand. The potentials have no explicit long-range electrostatics. PET-MAD's energies favour large dipoles more than r²SCAN's do, so it probably exaggerates differences between layers. The slab's free faces can set its gap. The melt's height is fixed by an assumed volume for each oxide, which the added thickness mostly repeats.", "note": "This is one small glass. Its step scatters from glass to glass by 0.6 to 1.2 V, depending on the layer, so only the mean of many is a prediction. A state's shares are of its weight inside VASP's PAW spheres, and another division would give other shares.", "zero_of_the_shifts": "The blank only adds HfO₂ to HfO₂, which should shift nothing, yet its vacuum step lies 0.41 ± 0.05 V from that of the stack with no layer, for an unknown cause. So the zero of these shifts is unsure by about that much, and those from the blank were mostly more negative than the measured ones. This layer's mean shift is negative from the blank and positive from the stack with no layer, so the calculation doesn't show which way it moves a threshold.", "threshold_shift_of_all_cells_V": {"mean": -0.281, "standard_error": 0.092, "cells": 128, "mean_from_the_stack_with_no_layer": 0.129}, "r2SCAN": {"vacuum_step_hafnia_less_silica_eV": -0.874, "slab_gap_eV": 3.221, "highest_filled_state_shares": {"O": 0.91, "Si": 0.0, "Hf": 0.09, "Yb": 0.0, "W": 0.0}, "lowest_empty_state_shares": {"O": 0.25, "Si": 0.0, "Hf": 0.02, "Yb": 0.03, "W": 0.7}, "threshold_shift_V": -0.904, "largest_force_left_eV_per_angstrom": 0.372, "dopants": {"W": {"effective_coordination_number": 4.16, "oxygen_bond_angstrom": 1.809, "share_of_its_oxygens_on_Si": 0.12, "share_of_its_oxygens_on_Hf": 0.28}, "Yb": {"effective_coordination_number": 5.24, "oxygen_bond_angstrom": 2.183, "share_of_its_oxygens_on_Si": 0.38, "share_of_its_oxygens_on_Hf": 0.19}}, "Si_O_Si_bridges": 42, "oxygens_on_one_Si": 12, "O_O_bonds": 0}, "structure_from_the_learned_potentials": {"cell_angstrom": [10.5, 10.5, 32.0], "elements": "O O O Si O O Si Si O O O O O O Si O O Si Si O O O Si O O Si Si Si Si O O O Si Si O O O O O O O O O Si O Si O O O O O O Si Si Si O Si O Si O Si O O Si O Si Si O O O O O O O Hf O O O Hf O O O Hf O O O O Hf Hf Hf O Hf Hf Hf O Hf Hf O Hf O Hf Hf O O O Hf Hf O O O O O Hf O O O Hf O O O Hf Hf O Hf O Hf Hf O O O O O O O O O Hf O O O O O O O Yb O O O O O W O Yb O W O O Yb O W O O O O O Yb Yb O O W Yb O O W O W O O O O O O O", "tags": "001010111011001110000110000011110101011110001100110011000111111100001100212122211211121222112121112111212212211112122212222121111112221122221212111111111111111111111111111111111111111", "positions_angstrom": [[1.993, 1.491, 9.029], [4.124, 2.274, 7.632], [1.075, 10.079, 11.779], [9.264, 4.665, 6.108], [9.144, 9.136, 10.392], [5.684, 2.677, 5.6], [4.825, 9.164, 9.454], [3.128, 2.631, 11.617], [8.12, 0.95, 10.349], [8.797, 4.752, 7.662], [5.44, 7.649, 9.277], [0.51, 5.843, 9.864], [2.145, 7.383, 8.092], [10.11, 0.345, 8.784], [5.458, 3.931, 11.22], [10.023, 7.989, 12.568], [3.27, 3.3, 10.097], [0.971, 0.713, 8.021], [4.201, 2.12, 6.026], [4.209, 0.537, 5.664], [8.827, 8.846, 6.117], [3.919, 1.178, 11.656], [8.715, 10.322, 9.353], [0.707, 1.694, 6.739], [6.186, 9.282, 6.097], [2.077, 8.446, 6.859], [9.853, 7.606, 6.427], [4.667, 9.713, 6.485], [5.47, 1.034, 11.187], [5.136, 5.423, 10.694], [6.773, 4.076, 12.209], [6.596, 4.942, 8.778], [0.854, 7.152, 9.057], [8.359, 3.852, 11.782], [7.365, 2.613, 7.731], [4.27, 3.653, 12.35], [4.688, 10.034, 8.073], [6.566, 0.941, 12.419], [8.947, 1.037, 14.887], [1.054, 8.235, 10.273], [7.679, 8.624, 15.298], [10.065, 7.369, 8.053], [2.804, 2.816, 5.453], [7.881, 3.848, 8.649], [5.726, 10.167, 10.375], [8.112, 1.023, 11.962], [1.689, 9.894, 7.464], [1.978, 3.761, 7.73], [8.524, 4.887, 16.06], [4.295, 6.799, 14.262], [3.549, 8.567, 6.184], [7.71, 10.076, 8.12], [2.839, 7.419, 13.953], [7.258, 4.212, 16.879], [2.926, 2.761, 8.599], [8.186, 3.61, 5.434], [1.425, 3.113, 6.345], [3.386, 9.212, 10.206], [10.064, 9.333, 11.772], [9.233, 0.018, 12.573], [6.24, 6.244, 9.758], [8.812, 2.411, 12.431], [5.753, 2.503, 10.454], [2.181, 8.938, 11.225], [9.304, 6.249, 5.691], [7.235, 2.443, 6.109], [7.643, 9.903, 6.51], [7.726, 0.898, 5.818], [8.454, 3.645, 10.144], [7.561, 6.647, 10.515], [0.268, 4.088, 5.774], [0.856, 7.983, 5.876], [8.181, 4.853, 26.513], [5.273, 6.749, 19.968], [1.637, 3.1, 26.137], [3.202, 0.398, 20.192], [8.179, 1.354, 26.509], [0.166, 10.102, 24.752], [9.552, 8.351, 25.038], [9.54, 1.431, 22.982], [7.194, 4.629, 18.407], [0.164, 3.103, 24.75], [3.254, 10.147, 22.039], [4.068, 1.408, 22.944], [6.997, 6.764, 16.829], [2.888, 10.108, 24.554], [1.579, 8.747, 21.832], [1.638, 10.101, 26.139], [1.638, 6.6, 26.133], [6.888, 6.601, 26.141], [9.924, 3.102, 21.072], [8.499, 3.057, 22.381], [4.304, 8.353, 25.035], [10.394, 10.151, 22.127], [2.932, 8.353, 26.505], [6.836, 10.025, 22.628], [5.292, 6.672, 22.018], [0.178, 6.536, 21.499], [6.885, 3.101, 26.138], [1.656, 4.725, 22.795], [1.133, 2.961, 22.04], [8.412, 9.567, 19.405], [0.489, 1.352, 26.565], [8.32, 10.216, 21.374], [2.932, 4.851, 26.504], [9.552, 1.351, 25.038], [5.067, 2.949, 22.254], [5.741, 8.355, 26.566], [5.414, 3.1, 24.747], [8.667, 7.665, 20.435], [2.141, 3.071, 20.439], [7.77, 2.615, 17.002], [3.408, 2.116, 19.316], [2.89, 6.603, 24.549], [1.841, 7.003, 18.861], [5.416, 6.603, 24.751], [4.299, 1.351, 25.038], [0.491, 4.854, 26.563], [3.993, 8.108, 22.887], [8.14, 10.102, 24.554], [6.887, 10.102, 26.138], [9.55, 4.852, 25.038], [8.182, 8.351, 26.511], [1.962, 6.629, 22.566], [0.491, 8.349, 26.564], [8.621, 6.716, 22.316], [0.334, 7.822, 19.969], [8.894, 0.094, 17.617], [5.251, 10.02, 21.622], [9.579, 8.47, 22.994], [9.198, 4.85, 22.996], [8.138, 6.602, 24.555], [0.166, 6.601, 24.744], [5.74, 4.851, 26.562], [4.896, 2.897, 20.383], [6.797, 1.991, 22.366], [4.303, 4.851, 25.033], [5.738, 1.351, 26.564], [2.885, 3.097, 24.55], [2.931, 1.353, 26.513], [4.725, 4.894, 22.872], [8.136, 3.105, 24.554], [7.101, 5.655, 21.471], [5.418, 10.102, 24.745], [0.354, 1.593, 13.57], [6.627, 0.094, 16.437], [1.496, 0.906, 22.311], [3.578, 4.682, 18.613], [9.772, 7.864, 18.251], [1.577, 9.48, 17.533], [6.721, 1.352, 17.735], [10.415, 9.787, 20.127], [9.512, 6.524, 11.187], [6.832, 8.688, 18.556], [3.586, 6.336, 19.078], [2.772, 8.158, 12.492], [3.196, 6.371, 21.037], [0.809, 7.599, 16.67], [9.332, 4.902, 12.395], [1.687, 4.668, 14.929], [1.819, 6.053, 13.73], [1.679, 0.652, 14.928], [10.258, 9.314, 15.629], [5.997, 4.235, 15.899], [2.258, 8.265, 15.173], [7.246, 6.55, 19.16], [5.72, 8.536, 16.732], [1.728, 2.566, 12.308], [2.523, 1.555, 17.456], [2.453, 0.071, 16.455], [5.227, 4.938, 14.151], [0.447, 3.425, 14.677], [7.188, 0.849, 19.364], [8.74, 10.097, 15.862], [7.142, 6.174, 13.957], [8.118, 6.578, 15.362], [6.821, 7.994, 22.603], [1.433, 5.449, 16.48], [4.125, 10.003, 16.314], [9.842, 6.898, 15.159], [5.1, 1.953, 17.879], [3.292, 3.969, 14.927], [4.226, 7.239, 17.664]]}, "structure_after_r2SCAN": {"cell_angstrom": [10.5, 10.5, 32.0], "elements": "O O O Si O O Si Si O O O O O O Si O O Si Si O O O Si O O Si Si Si Si O O O Si Si O O O O O O O O O Si O Si O O O O O O Si Si Si O Si O Si O Si O O Si O Si Si O O O O O O O Hf O O O Hf O O O Hf O O O O Hf Hf Hf O Hf Hf Hf O Hf Hf O Hf O Hf Hf O O O Hf Hf O O O O O Hf O O O Hf O O O Hf Hf O Hf O Hf Hf O O O O O O O O O Hf O O O O O O O Yb O O O O O W O Yb O W O O Yb O W O O O O O Yb Yb O O W Yb O O W O W O O O O O O O", "tags": "001010111011001110000110000011110101011110001100110011000111111100001100212122211211121222112121112111212212211112122212222121111112221122221212111111111111111111111111111111111111111", "positions_angstrom": [[1.993, 1.491, 9.029], [4.124, 2.274, 7.632], [1.045, 10.098, 11.754], [9.264, 4.665, 6.108], [9.123, 9.156, 10.415], [5.684, 2.677, 5.6], [4.808, 9.169, 9.459], [3.091, 2.647, 11.626], [8.111, 0.97, 10.348], [8.797, 4.752, 7.662], [5.428, 7.658, 9.262], [0.511, 5.835, 9.852], [2.145, 7.383, 8.092], [10.11, 0.345, 8.784], [5.427, 3.942, 11.22], [9.992, 8.025, 12.596], [3.254, 3.304, 10.1], [0.971, 0.713, 8.021], [4.201, 2.12, 6.026], [4.209, 0.537, 5.664], [8.827, 8.846, 6.117], [3.893, 1.195, 11.65], [8.71, 10.336, 9.36], [0.707, 1.694, 6.739], [6.186, 9.282, 6.097], [2.077, 8.446, 6.859], [9.853, 7.606, 6.427], [4.667, 9.713, 6.485], [5.442, 1.049, 11.183], [5.106, 5.42, 10.662], [6.746, 4.099, 12.197], [6.604, 4.954, 8.769], [0.854, 7.152, 9.057], [8.334, 3.894, 11.781], [7.365, 2.613, 7.731], [4.24, 3.666, 12.354], [4.688, 10.034, 8.073], [6.539, 0.954, 12.414], [8.848, 1.12, 14.904], [1.035, 8.234, 10.264], [7.572, 8.67, 15.404], [10.065, 7.369, 8.053], [2.804, 2.816, 5.453], [7.881, 3.848, 8.649], [5.704, 10.176, 10.379], [8.085, 1.052, 11.963], [1.689, 9.894, 7.464], [1.978, 3.761, 7.73], [8.425, 4.979, 16.239], [4.188, 6.785, 14.249], [3.549, 8.567, 6.184], [7.71, 10.076, 8.12], [2.737, 7.426, 13.949], [7.134, 4.265, 16.98], [2.926, 2.761, 8.599], [8.186, 3.61, 5.434], [1.425, 3.113, 6.345], [3.366, 9.214, 10.203], [10.034, 9.37, 11.806], [9.212, 0.064, 12.591], [6.219, 6.249, 9.749], [8.776, 2.446, 12.422], [5.733, 2.515, 10.45], [2.15, 8.952, 11.218], [9.304, 6.249, 5.691], [7.235, 2.443, 6.109], [7.643, 9.903, 6.51], [7.726, 0.898, 5.818], [8.452, 3.67, 10.144], [7.528, 6.652, 10.534], [0.268, 4.088, 5.774], [0.856, 7.983, 5.876], [7.916, 4.902, 26.554], [5.05, 6.845, 20.038], [1.372, 3.149, 26.178], [3.038, 0.541, 20.241], [7.913, 1.403, 26.549], [-0.1, 10.15, 24.792], [9.286, 8.4, 25.079], [9.266, 1.419, 23.053], [6.942, 4.697, 18.495], [-0.102, 3.152, 24.79], [3.037, 10.238, 22.057], [3.832, 1.488, 22.988], [6.778, 6.802, 16.879], [2.623, 10.157, 24.594], [1.371, 8.819, 21.865], [1.372, 10.15, 26.18], [1.372, 6.649, 26.174], [6.623, 6.65, 26.182], [9.8, 3.112, 21.203], [8.317, 3.078, 22.449], [4.038, 8.402, 25.076], [10.179, 10.198, 22.187], [2.666, 8.402, 26.546], [6.643, 10.077, 22.674], [5.076, 6.74, 22.083], [-0.037, 6.614, 21.569], [6.619, 3.149, 26.178], [1.45, 4.813, 22.872], [1.015, 3.023, 22.131], [8.261, 9.628, 19.438], [0.223, 1.401, 26.606], [8.11, 10.235, 21.405], [2.666, 4.899, 26.544], [9.286, 1.4, 25.078], [4.875, 3.007, 22.322], [5.475, 8.404, 26.606], [5.148, 3.149, 24.788], [8.491, 7.714, 20.454], [2.046, 3.178, 20.559], [7.7, 2.693, 17.163], [3.287, 2.266, 19.38], [2.625, 6.652, 24.59], [1.633, 7.083, 18.89], [5.151, 6.652, 24.792], [4.034, 1.399, 25.078], [0.225, 4.903, 26.604], [3.762, 8.148, 22.941], [7.874, 10.15, 24.595], [6.621, 10.15, 26.178], [9.284, 4.901, 25.079], [7.916, 8.4, 26.552], [1.746, 6.701, 22.612], [0.225, 8.398, 26.605], [8.41, 6.778, 22.346], [0.132, 7.884, 20.021], [8.768, 0.187, 17.677], [5.035, 10.076, 21.709], [9.345, 8.524, 23.044], [8.93, 4.904, 23.042], [7.873, 6.65, 24.596], [-0.099, 6.65, 24.784], [5.474, 4.9, 26.603], [4.793, 2.966, 20.447], [6.595, 2.051, 22.434], [4.037, 4.9, 25.074], [5.472, 1.4, 26.605], [2.619, 3.146, 24.591], [2.665, 1.402, 26.554], [4.527, 4.95, 22.922], [7.87, 3.154, 24.594], [6.878, 5.773, 21.483], [5.152, 10.151, 24.786], [0.266, 1.676, 13.597], [6.518, 0.173, 16.446], [1.273, 0.959, 22.377], [3.4, 4.736, 18.674], [9.616, 8.007, 18.277], [1.472, 9.585, 17.563], [6.581, 1.416, 17.788], [10.223, 9.838, 20.191], [9.516, 6.563, 11.18], [6.67, 8.747, 18.608], [3.384, 6.414, 19.124], [2.72, 8.183, 12.497], [2.972, 6.434, 21.08], [0.71, 7.696, 16.722], [9.307, 4.945, 12.39], [1.61, 4.738, 14.942], [1.721, 6.066, 13.672], [1.571, 0.743, 14.969], [10.148, 9.391, 15.685], [5.939, 4.208, 15.921], [2.133, 8.24, 15.175], [7.019, 6.623, 19.231], [5.588, 8.622, 16.796], [1.694, 2.573, 12.325], [2.399, 1.702, 17.535], [2.347, 0.219, 16.522], [5.152, 4.94, 14.189], [0.354, 3.497, 14.671], [7.017, 0.884, 19.422], [8.624, 10.189, 15.915], [7.064, 6.183, 14.025], [7.993, 6.642, 15.458], [6.607, 8.055, 22.656], [1.341, 5.549, 16.486], [4.006, 10.097, 16.369], [9.728, 6.955, 15.249], [4.968, 2.074, 17.923], [3.225, 4.023, 14.966], [4.065, 7.324, 17.719]]}, "run_times": ["melt and quench of 2 cells with the learned potential PET-MAD, 64 runs (183 atoms): 2,363 to 5,221 s each on 4 vCPUs (AMD EPYC, Intel Xeon).", "r²SCAN relaxation in VASP, 128 runs (183 atoms): 1,918 to 6,652 s each on 16 vCPUs (AMD EPYC, Intel Xeon).", "HSE06 single point in VASP, 4 runs (183 atoms): 1,917 to 3,871 s each on 16 vCPUs (AMD EPYC)."]}